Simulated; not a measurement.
{"property": "how strain changes a hop's barrier", "host": "zinc-blende CdTe", "formula": "CdTe", "defect": "Ni on a site of Cd paired with a vacancy of Cd", "symbol": "Ni_Cd–v_Cd", "method": "Plane-wave PAW DFT, in a supercell of 256 sites with one k-point away from Γ, Gaussian smearing of 0.01 eV and no symmetry, at 0 K and without vibrations, dispersion or spin–orbit coupling. The starts are the lowest form and the highest saddle of the lowest path for long-range travel that a search with elastic bands had found in r²SCAN, without strain and with an older build. That path keeps the vacancy within 6.5 Å of the guest. r²SCAN relaxed the atoms to 0.005 eV/Å without strain, and to 0.01 at each strain of the series. The saddle, to twice those forces, came from a minimum-mode search that tested its curvature and order once but not its ends, and was mostly followed by relaxations across that mode and our own Newton steps along it. HSE06 and PBEsol each moved the atoms again, without strain. Each method has its own lattice and elastic constants, and its cutoff's middle is 570 eV in r²SCAN, 390 eV in HSE06 and 390 eV in PBEsol. Each relaxed cell was searched for lower electronic states, with an open shell's net spin held. A strained one starts from the unstrained structure and magnetic order, so another form may come lower under strain. Dipoles come from the stress less the perfect supercell's, averaged over the defect's own symmetry. Charged formation energies have Kumagai and Oba's correction, with r²SCAN's static permittivity and its slope in the strain. Their dipoles take the band edge's own slope, in place of the program's estimated offset. A barrier is a plain difference of energies.", "known_error": "This kind missed its check against measurements. The main methods missed five measured migration volumes, all small, by 93% of their mean size on average. Only one was in a host with a gap, germanium, where r²SCAN has the right sign but over twice the size. No saddle's anisotropy was checked. A migration volume can depend on the supercell's size, mostly in oxides and Ge. In r²SCAN a larger supercell changed 13 of 77 migration volumes by over 10% and 0.5 Å³, with a median of 19% among those. Ten of them were among the 32 in oxides, and two among the five in Ge.", "definitions": "Strain and stress are positive in tension. The conventional cell's a lies along x and its b in the plane of x and y, and tensors are listed as xx, yy, zz, yz, xz and xy. The elastic dipole is minus the formation energy's slope in the strain, with the atoms' chemical potentials fixed. The relaxation volume is that energy's slope in the pressure, where 1 Å³ is 6.24 meV/GPa. It's the crystal's change of volume at a fixed number of sites. An atom's listed neighbours are only its nearest, and may leave out bonds that are over about a tenth longer. So these volumes and the series leave out the new site that a vacancy's atom may take elsewhere, which its formation volume and enthalpy would include. A charged defect's values depend on where its electrons go, and have the Fermi level tied to the valence band's top unless they name the conduction band. Where a strain splits either edge, dipoles and slopes take its mean. The barrier is the saddle's energy over the lowest form's, which needn't lie beside it, and leaves out the defect's formation. The migration dipole is the saddle's less the mean over the lowest form's orientations, and a positive migration volume means that pressure raises the barrier. Under biaxial strain the crystal is a film on the named plane with a free face, and under uniaxial stress a bar along the named direction with free sides, both by linear elasticity. Slopes are for the printed orientation under each equivalent plane or direction. The series takes at each sign the one that lowers the energy most, as if the defect could turn, and does so for the form and the saddle separately, so it gives the easiest copy of this hop, which needn't be enough for long-range travel. The barrier's slopes hold only while a strain splits the lowest form's orientations by less than kT.", "notes": ["This charge needn't be the stable one at a given Fermi level.", "At a biaxial strain of -2% in r²SCAN, the saddle may have changed its form, as an atom moved 0.51 Å."], "host_crystal": {"space_group": "F-43m", "a_b_c_Å": {"r²SCAN": [6.557, 6.557, 6.557], "HSE06": [6.564, 6.564, 6.564], "PBEsol": [6.489, 6.489, 6.489]}, "volume_per_atom_Å3": {"r²SCAN": 35.25, "HSE06": 35.35, "PBEsol": 34.16}, "bulk_modulus_GPa": {"r²SCAN": 40, "HSE06": 40, "PBEsol": 41}, "elastic_constants_in_r²SCAN_GPa": {"C11": 52, "C12": 35, "C44": 20}, "band_gap_eV": {"r²SCAN": 1.17, "HSE06": 1.5, "PBEsol": 0.65}, "gap_under_pressure_meV_per_GPa": {"r²SCAN": 79.6, "HSE06": 86.0, "PBEsol": 70.5}}, "lowest_form": {"charge": -2, "net_spin_μB": 2, "structure_in_r²SCAN": {"point_group_within_0.04_Å": "1", "in_words": "One Ni has 4 Te at 2.53 to 2.65 Å, and lies 0.16 Å from a site of Cd, which in the perfect crystal has 4 neighbours at a mean 2.84 Å. A site of Cd, which in the perfect crystal has 4 neighbours at a mean 2.84 Å, is empty, with 3 Te at 2.53 to 2.54 Å and 1 Te at 2.82 Å from its middle. The host's other largest moves are Te by 0.31 Å, Te by 0.31 Å, Te by 0.31 Å and Te by 0.30 Å. The largest moments, in μB, are 1.37 on Ni, 0.18 on Te and 0.10 on Te.", "nearest_atoms_Å": ["Ni -1.57 -1.64 -0.03", "Te -0.21 -0.01 -1.41", "Te 3.02 3.10 -1.45", "Te 3.01 0.16 1.49", "Te 0.10 3.12 1.48", "Te -3.20 -3.12 -1.46", "Te -0.20 -3.18 1.61", "Te -3.15 -0.15 1.49"]}, "Bader_charges_and_volumes_in_r²SCAN": "Ni +0.47 e and 17.2 Å³; the perfect host's Cd +0.62 e and 24.9 Å³; the perfect host's Te -0.62 e and 45.6 Å³", "elastic_dipole_eV": {"r²SCAN": [-13.0, -12.0, -12.4, -1.2, 0.4, 0.0], "HSE06": [-11.3, -10.5, -10.9, -1.0, 0.4, 0.0], "PBEsol": [-15.7, -14.7, -15.5, -1.4, 0.8, -0.3]}, "relaxation_volume_Å3": {"r²SCAN": -49.6, "HSE06": -44.1, "PBEsol": -59.2}, "relaxation_volume_with_the_Fermi_level_at_the_conduction_band_Å3": {"r²SCAN": -75.2, "HSE06": -71.7, "PBEsol": -81.8}}, "saddle": {"charge": -2, "net_spin_μB": 2, "structure_in_r²SCAN": {"point_group_within_0.04_Å": "m", "in_words": "One Ni lies between the sites, with 1 Te at 2.56 Å and 2 Te at 2.81 Å. A site of Cd, which in the perfect crystal has 4 neighbours at a mean 2.84 Å, is empty, with 3 Te at 2.49 to 2.52 Å and 1 Te at 3.25 Å from its middle. A site of Cd, which in the perfect crystal has 4 neighbours at a mean 2.84 Å, is empty, with 4 Te at 2.42 to 2.59 Å from its middle. The host's other largest moves are Te by 0.51 Å, Te by 0.42 Å, Te by 0.42 Å and Te by 0.38 Å. The largest moments, in μB, are 1.38 on Ni and 0.12 on Te.", "nearest_atoms_Å": ["Ni 0.12 0.12 0.63", "Te 0.30 0.30 -1.92", "Te -0.13 -2.96 1.15", "Te -2.96 -0.13 1.15", "Te -3.14 -3.14 -1.80", "Te 2.86 0.00 1.22", "Te 0.00 2.86 1.22", "Te 3.09 3.09 -1.78"]}, "Bader_charges_and_volumes_in_r²SCAN": "Ni +0.57 e and 16.5 Å³", "elastic_dipole_eV": {"r²SCAN": [-16.1, -16.1, -13.0, 0.2, 0.2, -0.1], "HSE06": [-14.8, -14.8, -11.5, 0.0, 0.0, -0.2], "PBEsol": [-17.3, -17.3, -15.5, 0.1, 0.1, 1.1]}, "relaxation_volume_Å3": {"r²SCAN": -59.9, "HSE06": -55.5, "PBEsol": -64.6}, "relaxation_volume_with_the_Fermi_level_at_the_conduction_band_Å3": {"r²SCAN": -85.4, "HSE06": -83.0, "PBEsol": -87.1}}, "hop": {"largest_moves_between_its_ends": "Ni by (3.2, 3.2, 0.0) Å", "barrier_eV": {"r²SCAN": 1.14, "HSE06": 1.14, "PBEsol": 1.12}, "migration_dipole_eV": {"r²SCAN": [-3.6, -3.6, -0.5, 0.2, 0.2, -0.1], "HSE06": [-3.9, -3.9, -0.6, 0.0, 0.0, -0.2], "PBEsol": [-2.0, -2.0, -0.2, 0.1, 0.1, 1.1]}, "migration_volume_Å3": {"r²SCAN": -10.2, "HSE06": -11.3, "PBEsol": -5.3}, "slopes_of_the_barrier": {"meV_per_%_of_biaxial_strain": {"(0 0 1)": {"r²SCAN": 66, "HSE06": 70, "PBEsol": 36}, "(0 1 0), (1 0 0)": {"r²SCAN": -8, "HSE06": -6, "PBEsol": -5}}, "meV_per_%_of_strain_under_uniaxial_stress": {"[1 1 0]": {"r²SCAN": 34, "HSE06": 37, "PBEsol": 8}, "[1 -1 0]": {"r²SCAN": 32, "HSE06": 32, "PBEsol": 29}, "[1 0 -1], [0 1 -1]": {"r²SCAN": -2, "HSE06": -2, "PBEsol": -1}, "[0 1 1], [1 0 1]": {"r²SCAN": -6, "HSE06": -3, "PBEsol": -4}}}, "classical_rates_with_an_assumed_prefactor_of_1e13_per_s": {"at_400_°C": {"log10_of_hops_per_s": {"r²SCAN": 4.5, "HSE06": 4.4, "PBEsol": 4.6}, "factor_at_1_GPa_of_pressure": {"r²SCAN": 3.0, "HSE06": 3.4, "PBEsol": 1.8}, "range_of_the_methods_in_decades": 0.2}}}, "agreement_of_the_methods": "Each of the defect's volumes and slopes has 3 methods. Of the 8 that aren't close to zero, they agree on every sign, and their range is a median 20% of the largest size.", "series_in_r²SCAN": {"hydrostatic_pressure": {"volume_change_%": [-1.5, 0.0, 1.5], "pressure_GPa": [0.63, 0.0, -0.58], "lowest_form": {"mean_distance_from_Ni_to_its_4_nearest_Te_Å": [2.597, 2.61, 2.623], "mean_distance_from_an_empty_site_of_Cd_to_its_neighbours_Å": [2.55, 2.605, 2.661]}, "saddle": {"mean_distance_from_Ni_to_its_3_nearest_Te_Å": [2.671, 2.724, 2.764], "mean_distance_from_an_empty_site_of_Cd_to_its_neighbours_Å": [2.577, 2.607, 2.641]}, "barrier_eV": [1.103, 1.139, 1.178]}, "biaxial_strain_on_(0 0 1)_unless_another_is_named": {"strain_%": [-2.0, -1.0, 0.0, 1.0, 2.0], "stress_GPa": [-0.84, -0.41, 0.0, 0.38, 0.75], "volume_change_per_unit_strain": 0.65, "lowest_form": {"plane": ["(0 1 0)", "(0 1 0)", null, "(1 0 0)", "(1 0 0)"], "mean_distance_from_Ni_to_its_4_nearest_Te_Å": [2.597, 2.603, 2.61, 2.616, 2.623], "mean_distance_from_an_empty_site_of_Cd_to_its_neighbours_Å": [2.561, 2.582, 2.605, 2.627, 2.65]}, "saddle": {"plane": ["(0 0 1)", "(0 0 1)", null, "(0 1 0)", "(0 1 0)"], "mean_distance_from_Ni_to_its_3_nearest_Te_Å": [2.783, 2.665, 2.724, 2.779, 2.813], "mean_distance_from_an_empty_site_of_Cd_to_its_neighbours_Å": [2.559, 2.598, 2.607, 2.622, 2.639]}, "barrier_eV": [1.032, 1.09, 1.139, 1.128, 1.104]}, "uniaxial_stress_along_[1 1 0]_unless_another_is_named": {"strain_%": [-1.0, 0.0, 1.0], "stress_GPa": [-0.4, 0.0, 0.39], "volume_change_per_unit_strain": 0.33, "lowest_form": {"direction": ["[1 0 -1]", null, "[0 1 -1]"], "mean_distance_from_Ni_to_its_4_nearest_Te_Å": [2.606, 2.61, 2.612], "mean_distance_from_an_empty_site_of_Cd_to_its_neighbours_Å": [2.596, 2.605, 2.618]}, "saddle": {"direction": ["[1 1 0]", null, "[0 1 1]"], "mean_distance_from_Ni_to_its_3_nearest_Te_Å": [2.688, 2.724, 2.736], "mean_distance_from_an_empty_site_of_Cd_to_its_neighbours_Å": [2.6, 2.607, 2.615]}, "barrier_eV": [1.115, 1.139, 1.148]}}, "run_times": ["r²SCAN relaxation and search for lower states of the perfect supercell, in the DFT code (256 atoms): 602 s on 32 vCPUs (AMD EPYC).", "r²SCAN relaxation and search for lower states, in the DFT code (255 atoms): 3,763 s on 32 vCPUs (Intel Xeon 6975P-C).", "r²SCAN relaxations and searches for lower states under strain of the perfect supercell, in the DFT code, 8 runs (256 atoms): 1,583 to 6,688 s each on 32 vCPUs (AMD EPYC, AMD EPYC 9755, Intel Xeon).", "r²SCAN relaxations and searches for lower states under strain of the perfect supercell, in the DFT code, in which at least one calculation stopped for want of memory (256 atoms): 3,818 s on 32 vCPUs (Intel Xeon).", "r²SCAN relaxations and searches for lower states under strain, in the DFT code, in which at least one calculation stopped for want of memory (255 atoms): 1,665 s on 32 vCPUs (AMD EPYC 9755).", "r²SCAN relaxations and searches for lower states under strain, in the DFT code (255 atoms): 20,670 s on 32 vCPUs (Intel Xeon).", "r²SCAN saddle search and search for lower states, in the DFT code, in which at least one calculation stopped for want of memory: 982 s on 32 vCPUs (AMD EPYC 9755).", "r²SCAN saddle search and search for lower states, in the DFT code (255 atoms): 8,935 s on 32 vCPUs (AMD EPYC).", "r²SCAN saddle searches and searches for lower states under strain, in the DFT code, in which at least one calculation stopped for want of memory (255 atoms): 2,404 s on 32 vCPUs (Intel Xeon 6975P-C).", "r²SCAN saddle searches and searches for lower states under strain, in the DFT code (255 atoms): 28,374 s on 32 vCPUs (AMD EPYC).", "HSE06 relaxation and search for lower states of the perfect supercell, in the DFT code (256 atoms): 171 s on one H100.", "HSE06 relaxation and search for lower states, in the DFT code (255 atoms): 429 s on one H100.", "HSE06 saddle search and search for lower states, in the DFT code (255 atoms): 437 s on one H100.", "PBEsol relaxation and search for lower states of the perfect supercell, in the DFT code (256 atoms): 576 s on 32 vCPUs (AMD EPYC 9755).", "PBEsol relaxation and search for lower states, in the DFT code (255 atoms): 1,356 s on 32 vCPUs (Intel Xeon 6975P-C).", "PBEsol saddle search and search for lower states, in the DFT code (255 atoms): 4,013 s on 32 vCPUs (Intel Xeon 6975P-C)."]}